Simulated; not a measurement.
{"formula": "HAsTeO5", "space_group": "P2_1/c", "property": "refractive index and optical absorption", "method": {"name": "r²SCAN+rVV10 by independent particles, moved to HSE06's gap, without excitons, local fields, phonons or spin–orbit coupling", "program": "dft", "known_error": "In our tests on 54 crystals with direct gaps over 1.2 eV, it missed the refractive index measured below the gap by 3% on average, while Abbe numbers were about a quarter too high, and absorption near the edge was often only half the measured."}, "notes": ["Local fields would lower the index and the absorption most for light polarised perpendicular to its layers. In our tests on four layered semiconductors, that index less the one within the layers was 0.2 to 0.6 too high, so a large birefringence may be half the real one, and a small one many times too small or of the wrong sign. If p, d or f levels of Te form a band edge, spin–orbit coupling mixes them, which can brighten a weak or forbidden transition, though not one that parity forbids, and can shrink the spread between polarisations.", "The remaining notes are on the crystal's structure and ground state.", "The gap in r²SCAN+rVV10 is typically 20 to 30% too narrow, by our tests."], "caution": "Some of these results are doubtful; see the notes after them.", "structure": {"cell": {"a": 6.237, "b": 4.695, "c": 13.865, "beta": 93.67}, "sites": [["H", "4e", 0.2519, 0.1035, 0.4442], ["As", "4e", 0.1462, 0.6644, 0.3863], ["Te", "4e", 0.3574, 0.6498, 0.6763], ["O", "4e", 0.1065, 0.0723, 0.0937], ["O", "4e", 0.1364, 0.6719, 0.7751], ["O", "4e", 0.2349, 0.5937, 0.9716], ["O", "4e", 0.3155, 0.1123, 0.8964], ["O", "4e", 0.4327, 0.229, 0.2116]], "relaxed_in": "r²SCAN+rVV10", "starting_structure": "a calculated one from the Materials Project"}, "values": {"refractive_index_at_long_wavelengths": 1.92, "electronic_permittivity": 3.7, "refractive_index_at_589_nm": 1.97, "refractive_index_at_589_nm_by_polarisation": {"along b": 1.92, "along c": 1.92, "along a": 2.05}, "birefringence_at_long_wavelengths": 0.115, "birefringence_at_589_nm": 0.131, "abbe_number": 30, "onset_of_direct_absorption_at_1_per_μm_eV": 5.01, "onset_above_band_gap_eV": 0.08, "onset_of_direct_absorption_at_10_per_μm_eV": 5.28, "direct_absorption_at_589_nm_per_μm": 0, "efficiency_of_an_ideal_solar_cell_0.5_μm_thick_by_direct_absorption_percent": 0.0}, "ground_state": {"method": "r²SCAN+rVV10", "program": "dft", "energy_above_hull_meV_per_atom": 0, "magnetic_order": "none"}, "notes_on_the_results": {"notes": ["Every transition is moved up by 0.95 eV, which makes the least direct gap 4.97 eV, as in HSE06. The band gap in HSE06 is 4.93 eV, and without phonons nothing is absorbed between the two.", "The transition across r²SCAN+rVV10's least direct gap, at Γ, is weak: its Kane energy 2|p|²/m is 0.69 eV, as a mean over polarisations. The first transition at that point whose mean Kane energy is 1 eV or more lies 0.63 eV higher.", "Some polarisation reaches 1 per μm at 4.97 eV, and at 5.19 eV all of them do, a spread of 0.22 eV. The first polarisation lies along b and the last at 10° from c, 90° apart.", "Up to 12 eV, the mean ε₂, smoothed, has peaks of 4.5 at 5.8 eV, 4.4 at 6.7 eV and 3.9 at 7.8 eV.", "Spin–orbit coupling, which is left out, narrows the least direct gap by 0.07 eV, and may move the onsets by as much.", "The onsets share the error of HSE06's gap. In our tests on crystals other than halides to which it gave 4 to 6 eV, HSE06 missed 14 measured band gaps by 0.4 eV on average, nearly always too narrow, and 28 edges of absorption by as much, either way.", "The remaining notes are on the crystal's structure and ground state.", "Learned potentials relaxed some other structures of this formula and put them higher, and DFT didn't calculate them, so one may still be lower."]}, "run_times": {"this_property": ["HSE06 single point with band energies (32 atoms, 12 k-points, bands at 7 k-points): 40 s on 16 vCPUs (AMD EPYC).", "r²SCAN+rVV10 single point with independent-particle optics, 2 runs (32 atoms, 40 k-points): 18 s (1 k-point for the optics, 53 empty bands) and 3.9 min (90 empty bands) on 16 vCPUs (AMD EPYC).", "Together these used 77 vCPU-minutes."]}}